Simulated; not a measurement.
{"formula": "FeOF3", "space_group": "P-1", "property": "Bader charges", "method": {"name": "r²SCAN+U+rVV10 (U = 2.5 eV on Fe), with Bader's analysis of the density", "program": "our DFT code", "known_error": "In our tests on over 100 crystals, our DFT code's and VASP's mean charges of an element differed by 0.01 e in the median, and by about 0.3 e at most, in perchlorates, where our DFT code's match a calculation with all the electrons."}, "notes": ["A Bader charge is not an oxidation state: in a salt it's usually smaller, and in an alloy it also counts how the atoms share the space.", "Our own script averages the atoms' charges, and gives any maximum of the density on a bond between two like atoms of a non-metal or metalloid to those atoms.", "The remaining notes are on the crystal's structure and ground state.", "In our tests on five chlorides and bromides, the gap in r²SCAN with a U was up to 1.5 eV too narrow. We have tested no fluoride, whose gap may be several eV too narrow.", "r²SCAN+U+rVV10 can choose the wrong magnetic order, or give one to a crystal that really has none."], "caution": "The crystal's structure or ground state is in some doubt; see the notes after the results.", "structure": {"cell": {"a": 3.848, "b": 6.019, "c": 6.687, "alpha": 104.13, "beta": 90.23, "gamma": 90.03}, "sites": [["Fe", "2i", -0.0002, 0.2508, -0.0013], ["O", "2i", 0.496, 0.102, 0.536], ["F", "2i", 0.001, 0.0525, 0.1903], ["F", "2i", 0.0015, 0.5514, 0.1928], ["F", "2i", 0.5001, 0.7487, 0.9981]], "relaxed_in": "r²SCAN+U+rVV10 (U = 2.5 eV on Fe)", "starting_structure": "a calculated one from the Alexandria database"}, "values": {"mean_charges_e": {"Fe": 2.16, "O": 0.0, "F": -0.72}, "mean_basin_volumes_Å3": {"Fe": 7.3, "O": 15.6, "F": 14.6}}, "ground_state": {"method": "r²SCAN+U+rVV10", "program": "our DFT code", "energy_above_hull_meV_per_atom": 64, "magnetic_order": "antiferromagnetic"}, "notes_on_the_results": {"notes": ["The basins leave out 11% of the cell, where the density is under 0.001 electrons per bohr³.", "The remaining notes are on the crystal's structure and ground state.", "The crystal's structure is within 0.1 Å of space group P2/m.", "The crystal holds O₂ or O₃ units that are hardly reduced. They gain from oxygen's fitted energy without having reacted, so it looks more stable than it is."]}, "run_times": {"this_property": ["Our DFT code, r²SCAN+U+rVV10 single point with Bader charges (20 atoms, 144 k-points, spin-polarised): 45 s on 16 vCPUs (AMD EPYC)."]}}